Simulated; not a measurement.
{"formula": "Ba11Cd6Sb12", "space_group": "C2/m", "property": "electric field gradients and quadrupole couplings", "method": {"name": "r²SCAN+rVV10", "program": "dft", "known_error": "In our tests on 74 crystals, 83 quadrupole couplings of various elements lay typically 10% from the measured ones, and within 25% four times in five, though small ones can be far off."}, "notes": ["The gradients are for atoms at rest. Vzz is the tensor's principal value of largest size. A coupling is the size of eQVzz/h, for the isotope's tabulated quadrupole moment Q (Stone, IAEA, INDC(NDS)-0833, 2021). A site's number counts its element's sites in the structure's order.", "Spin–orbit coupling is left out, which can move the gradients at and beside Sb. In our tests it moved some heavy elements' by next to nothing, and Bi's in Bi₂Se₃ by over half.", "The remaining notes are on the crystal's structure and ground state.", "With spin–orbit coupling a gap in r²SCAN+rVV10 is usually too narrow, so it needn't be nearer the real one than the gap without."], "caution": "Some of these results are doubtful; see the notes after them.", "values": {"sites": {"Ba1": {"Vzz_1e21_V_per_m2": -4.69, "asymmetry": 0.97, "isotope": "137Ba", "quadrupole_coupling_size_MHz": 26.8, "highest_NQR_line_MHz": 15.4}, "Ba2": {"Vzz_1e21_V_per_m2": 7.12, "asymmetry": 0.13, "isotope": "137Ba", "quadrupole_coupling_size_MHz": 40.6, "highest_NQR_line_MHz": 20.4}, "Ba3": {"Vzz_1e21_V_per_m2": -6.41, "asymmetry": 0.24, "isotope": "137Ba", "quadrupole_coupling_size_MHz": 36.6, "highest_NQR_line_MHz": 18.5}, "Ba4": {"Vzz_1e21_V_per_m2": 4.81, "asymmetry": 0.83, "isotope": "137Ba", "quadrupole_coupling_size_MHz": 27.4, "highest_NQR_line_MHz": 15.2}, "Ba5": {"Vzz_1e21_V_per_m2": -3.97, "asymmetry": 0.09, "isotope": "137Ba", "quadrupole_coupling_size_MHz": 22.6, "highest_NQR_line_MHz": 11.3}, "Ba6": {"Vzz_1e21_V_per_m2": 8.83, "asymmetry": 0.03, "isotope": "137Ba", "quadrupole_coupling_size_MHz": 50.4, "highest_NQR_line_MHz": 25.2}, "Cd1": {"Vzz_1e21_V_per_m2": 9.89, "asymmetry": 0.17}, "Cd2": {"Vzz_1e21_V_per_m2": 6.49, "asymmetry": 0.29}, "Cd3": {"Vzz_1e21_V_per_m2": 16.4, "asymmetry": 0.68}, "Sb1": {"Vzz_1e21_V_per_m2": -25.4, "asymmetry": 0.61, "Vzz_axis": "at 86° to its shortest bond (to Cd)", "isotope": "121Sb", "quadrupole_coupling_size_MHz": 333, "highest_NQR_line_MHz": 94.0}, "Sb2": {"Vzz_1e21_V_per_m2": -20.2, "asymmetry": 0.04, "Vzz_axis": "at 81° to its shortest bond (to Cd)", "isotope": "121Sb", "quadrupole_coupling_size_MHz": 265, "highest_NQR_line_MHz": 79.5}, "Sb3": {"Vzz_1e21_V_per_m2": 20.4, "asymmetry": 0.38, "Vzz_axis": "towards a neighbouring Cd", "isotope": "121Sb", "quadrupole_coupling_size_MHz": 268, "highest_NQR_line_MHz": 78.3}, "Sb4": {"Vzz_1e21_V_per_m2": -20.9, "asymmetry": 0.58, "Vzz_axis": "at 88° to its shortest bond (to Cd)", "isotope": "121Sb", "quadrupole_coupling_size_MHz": 275, "highest_NQR_line_MHz": 78.0}, "Sb5": {"Vzz_1e21_V_per_m2": -21.8, "asymmetry": 0.81, "Vzz_axis": "along b", "isotope": "121Sb", "quadrupole_coupling_size_MHz": 286, "highest_NQR_line_MHz": 78.1}, "Sb6": {"Vzz_1e21_V_per_m2": 35.7, "asymmetry": 0.88, "Vzz_axis": "towards a neighbouring Sb", "isotope": "121Sb", "quadrupole_coupling_size_MHz": 468, "highest_NQR_line_MHz": 126}}}, "structure": {"cell": {"a": 34.201, "b": 4.913, "c": 13.239, "beta": 109.7}, "sites": [["Ba", "2a", 0, 0, 0], ["Ba", "4i", 0.0177, 0, 0.6792], ["Ba", "4i", 0.1134, 0, 0.5095], ["Ba", "4i", 0.126, 0, 0.0204], ["Ba", "4i", 0.1989, 0, 0.3466], ["Ba", "4i", 0.2806, 0, 0.134], ["Cd", "4i", 0.2182, 0, 0.6717], ["Cd", "4i", 0.4007, 0, 0.2541], ["Cd", "4i", 0.4542, 0, 0.7612], ["Sb", "4i", 0.0862, 0, 0.2361], ["Sb", "4i", 0.1468, 0, 0.7829], ["Sb", "4i", 0.2934, 0, 0.8562], ["Sb", "4i", 0.3072, 0, 0.455], ["Sb", "4i", 0.4535, 0, 0.1201], ["Sb", "4i", 0.4579, 0, 0.493]], "relaxed_in": "r²SCAN+rVV10", "starting_structure": "a calculated one from the Materials Project"}, "ground_state": {"method": "r²SCAN+rVV10", "program": "dft", "energy_above_hull_meV_per_atom": 0, "magnetic_order": "none"}, "notes_on_the_results": {"notes": ["By Löwdin's projections, Sb1's p orbital along the axis of Vzz holds 1.48 electrons, and the two across it 1.34 each on average; Sb5's p orbital along the axis of Vzz holds 1.43 electrons, and the two across it 1.34 each on average; Sb6's p orbital along the axis of Vzz holds 0.97 electrons, and the two across it 1.41 each on average. These counts move charge from anions to cations, so they compare only between sites with like neighbours, and to about 0.03 electron. In our tests such counts followed large changes of a gradient, but not always those of about 10%.", "Where the asymmetry is near 1, Vzz's sign and axis say little.", "The remaining notes are on the crystal's structure and ground state.", "The ground state's band edges weren't searched for again with spin–orbit coupling, so its gap with that may be too wide.", "In r²SCAN+rVV10, a gap as narrow as this crystal's is often half the real one, or less."]}, "run_times": {"this_property": ["r²SCAN+rVV10 single point with electric field gradients (29 atoms, 40 k-points): 39 s on 16 vCPUs (AMD EPYC).", "r²SCAN+rVV10 single point (29 atoms, 40 k-points): 50 s on 16 vCPUs (AMD EPYC).", "Together these used 24 vCPU-minutes."]}}